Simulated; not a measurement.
{"formula": "GaAl3P4", "space_group": "P-43m", "property": "a calculation that gave no result", "of": {"calculation": "a search for hops corrected by DFT", "settings": {"ion": "P", "by": "vacancy", "directions": 1}}, "method": {"name": "a search for hops corrected by DFT, for the crystal as relaxed in r²SCAN", "program": "UPET 0.3.1, and the DFT code"}, "notes": ["The remaining notes are on the crystal's structure and ground state.", "The gap in r²SCAN is typically 20 to 30% too narrow, by our tests."], "structure": {"cell": {"a": 5.474}, "sites": [["Ga", "1a", 0, 0, 0], ["Al", "3c", 0, 0.5, 0.5], ["P", "4e", 0.2502, 0.2502, 0.2502]], "relaxed_in": "r²SCAN", "starting_structure": "an ordered model of a disordered alloy, made by putting other elements into a structure from the Materials Project or the Crystallography Open Database and relaxing it with the learned potential PET-OMat"}, "ground_state": {"method": "r²SCAN", "program": "dft", "energy_above_hull_meV_per_atom": 3, "magnetic_order": "none"}, "notes_on_the_results": {"notes": ["No barrier is given for P by vacancies, since DFT didn't settle the saddle in 10 steps from the learned potential's structure. The search ran in the learned potential PET-MAD, in a supercell of 64 atoms that repeats every 10.9 Å, with the crystal's lattice held. The vacancy is made by removing P³⁻, against a uniform background charge. A real vacancy may take a lower charge than that. Energies are counted from the vacancy's lowest form, and the potential's values, in the same supercell, are in brackets. Those come from structures that the potential relaxed and DFT didn't. The hop calculated in r²SCAN is one of 3.87 Å along ⟨110⟩, with its saddle at 2.72 eV (2.90). DFT's steps broke off before they had settled the saddle at 2.72 eV, so that energy is only the last step's, and is no result. The potential's own energies, on structures that it relaxed and DFT didn't, give 2.90 eV in this supercell. Taken as they stand, DFT's give a path in all three directions at 2.72 eV. That figure comes from a run that broke down, so it is no result. In the supercell the potential has 3.09 eV for the saddle that limits its own easiest path, and on the same structures, with no atom moved, a second potential, PET-OMat, has 2.70 eV."]}, "run_times": {"this_calculation": ["The learned potential PET-MAD, relaxations and nudged elastic bands for a vacancy's hops (63 atoms, at least 3 paths, minima and saddles relaxed again with 255 atoms): 5.0 min on 16 vCPUs (Intel Xeon).", "The learned potential PET-MAD, finite-difference Hessian to precondition DFT's steps, 2 runs (63 atoms): 36 to 37 s each on 4 vCPUs (Intel Xeon).", "r²SCAN single point, 19 runs (63 atoms, 1 k-point, charged cell): 9 to 36 s each on 4 vCPUs, summing to 5.7 min.", "Together these used 1.8 vCPU-hours."]}}